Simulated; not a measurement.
{"formula": "Rb4P2O7", "space_group": "P6_3/mmc", "property": "spin–orbit splittings at the band edges", "method": {"name": "r²SCAN with spin–orbit coupling", "program": "dft", "known_error": "In our tests on 11 semiconductors with no atom heavier than tellurium, r²SCAN's split-off energies were typically 5% under the measured ones (in Carrier and Wei, arXiv:cond-mat/0403409), while its gaps are usually too narrow, and its spin splittings have had only one test against measurement (Sakano et al., arXiv:1205.3005)."}, "notes": ["The bands, and so the gap, were made self-consistent with spin–orbit coupling, with no atom moved.", "The crystal has an inversion, which with time reversal keeps every level twofold, so no band's spins are split.", "The remaining notes are on the crystal's structure and ground state.", "The gap in r²SCAN is typically 20 to 30% too narrow, by our tests."], "caution": "The crystal's structure or ground state is in some doubt; see the notes after the results.", "structure": {"cell": {"a": 6.154, "c": 15.254}, "sites": [["Rb", "2a", 0, 0, 0], ["Rb", "2b", 0, 0, 0.25], ["Rb", "4f", "1/3", "2/3", 0.5812], ["P", "4f", "1/3", "2/3", 0.1443], ["O", "2c", "1/3", "2/3", 0.25], ["O", "12k", 0.1963, 0.3926, 0.1162]], "relaxed_in": "r²SCAN", "starting_structure": "a guess, made by putting other elements into another crystal's structure, and relaxing or resizing it with learned potentials"}, "values": {"r²SCAN_gap_without_the_coupling_eV": 4.37, "r²SCAN_gap_with_the_coupling_eV": 4.37, "valence_top_at": "Γ", "conduction_bottom_at": "Γ", "valence_spin_splitting_meV": 0, "valence_spin_splitting_coefficient_α_eV_Å": 0, "conduction_spin_splitting_meV": 0, "conduction_spin_splitting_coefficient_α_eV_Å": 0}, "ground_state": {"method": "r²SCAN", "program": "dft", "energy_above_hull_meV_per_atom": 0, "magnetic_order": "none"}, "notes_on_the_results": {"notes": ["Without the coupling, neither edge is a threefold level that lies clear of the other bands, so no split-off energy is given.", "The remaining notes are on the crystal's structure and ground state.", "Learned potentials relaxed some other structures of this formula and put them higher, and DFT didn't calculate them, so one may still be lower."]}, "run_times": {"this_property": ["r²SCAN+SOC single point with band energies (26 atoms, 32 k-points, with a search for the band edges over many further k-points): 16 s on 16 vCPUs (AMD EPYC)."]}}